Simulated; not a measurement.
{"formula": "Fe4Ni3Si", "space_group": "Immm", "property": "plasma frequency and Fermi velocity", "method": {"name": "r²SCAN", "program": "The DFT code and BoltzTraP2 26.3.1", "known_error": "In our tests on 28 metals, its plasma frequencies missed the measured ones by 13% in the median and were mostly too high, most of all in the magnets Fe and FeSn, at 1.7 and 2.6 times the measured."}, "notes": ["BoltzTraP2 interpolated the bands from 955 irreducible k-points. The sums over the Fermi surface are at 300 K, without spin–orbit coupling. The plasma frequency is Drude's, unscreened. All electrons are taken to have one mean free path λ, which isn't calculated. Correlations that make electrons heavier are left out.", "These are the figures of the magnetic order that is given, and can change much with that order.", "The remaining notes are on the crystal's structure and ground state.", "r²SCAN puts the magnetic metals Cr, Fe and Co too low in energy beside many of their compounds, so one that has been made can seem unstable, most of all where that element is among its competing phases.", "r²SCAN can give a metal moments that are too large, or that the real one lacks, and can choose the wrong order."], "values": {"plasma_frequency_eV": 5.09, "rms_fermi_velocity_1e5_m_per_s": 4.44, "resistivity_times_mean_free_path_1e-16_ohm_m2": 11.8, "lowest_plasma_frequency_eV": 4.52, "highest_plasma_frequency_eV": 5.7, "resistivity_times_mean_free_path_along_best_axis_1e-16_ohm_m2": 9.03, "resistivity_times_mean_free_path_along_worst_axis_1e-16_ohm_m2": 15.4, "spin_polarisation_of_current_percent": 76}, "structure": {"cell": {"a": 3.69, "b": 3.318, "c": 14.836}, "sites": [["Fe", "4i", 0, 0, 0.2495], ["Fe", "4j", 0.5, 0, 0.3762], ["Ni", "2a", 0, 0, 0], ["Ni", "4j", 0.5, 0, 0.1178], ["Si", "2c", 0.5, 0.5, 0]], "relaxed_in": "r²SCAN", "starting_structure": "a calculated one from the Alexandria database"}, "ground_state": {"method": "r²SCAN", "program": "dft", "energy_above_hull_meV_per_atom": 74, "magnetic_order": "ferromagnetic"}, "notes_on_the_results": {"notes": ["The plasma frequency is 5.70 eV along b, 4.97 along a and 4.52 along c, with a root mean square of 5.09.", "The resistivity times λ is 9.03 × 10⁻¹⁶ Ω m² along b, 12.8 along a and 15.4 along c, with a harmonic mean of 11.8.", "The mean plasma frequency is 4.77 eV for the majority spin and 1.76 eV for the minority spin, which add in squares. In these sums the two spins have 0.15 and 0.42 states per eV and atom, with root-mean-square velocities of 8.13 and 1.79 × 10⁵ m/s. With one relaxation time, the current's spin polarisation is 76%, in favour of the majority spin."]}, "run_times": {"this_property": ["r²SCAN single point with band energies, 6 runs (8 atoms, 1,024 k-points, spin-polarised): from 14 s to 34 s (both of those: bands at 320 k-points) on 16 vCPUs, summing to 2.5 min.", "BoltzTraP2, band interpolation and Boltzmann transport, 3 runs (8 atoms, 14 bands): from 23 s (145 irreducible k-points) to 29 s (373 irreducible k-points) on 4 vCPUs (AMD EPYC), summing to 77 s.", "Together these used 45 vCPU-minutes."]}}